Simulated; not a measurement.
{"formula": "TlSmP2Se6", "space_group": "P2_1", "property": "Bader charges", "method": {"name": "r²SCAN+rVV10, with Bader's analysis of the density", "program": "our DFT code", "known_error": "In our tests on ten compounds of lanthanides with 4f in the core, our DFT code's charge on the lanthanide was 0.03 to 0.08 e higher than VASP's, and no other element's differed by more."}, "notes": ["Sites are numbered by element in the order of the structure's list, and are given only where an element's atoms differ by 0.05 e or more.", "A Bader charge is not an oxidation state: in a salt it's usually smaller, and in an alloy it also counts how the atoms share the space.", "Our own script averages the atoms' charges, and gives any maximum of the density on a bond between two like atoms of a non-metal or metalloid to those atoms.", "The values leave out spin–orbit coupling.", "The remaining notes are on the crystal's structure and ground state.", "Sm is calculated as trivalent, with its 4f electrons held in the core, so their moment and levels are left out. Its PAW file is pslibrary's, regenerated with an added f projector that was set by agreement with VASP.", "Sm's empty 4f level may really lie below the conduction band, and narrow the gap.", "The gap in r²SCAN+rVV10 is typically 20 to 30% too narrow, by our tests.", "The ground state's values with spin–orbit coupling are our DFT code's without it, plus the changes that VASP finds in r²SCAN, since our DFT code can't add it with our PAW files that hold 4f electrons in the core."], "values": {"mean_charges_e": {"Tl": 0.61, "Sm": 1.88, "P": 0.42, "Se": -0.55}, "charges_of_unlike_sites_e": {"P1": 0.39, "P2": 0.45, "Se1": -0.49, "Se2": -0.52, "Se3": -0.61, "Se4": -0.44, "Se5": -0.63, "Se6": -0.63}, "mean_basin_volumes_Å3": {"Tl": 29.6, "Sm": 18.7, "P": 14.7, "Se": 30.8}}, "structure": {"cell": {"a": 6.797, "b": 7.61, "c": 10.147, "beta": 90.78}, "sites": [["Tl", "2a", 0.1865, 0, 0.4923], ["Sm", "2a", 0.2876, 0.7809, 0.9979], ["P", "2a", 0.1874, 0.2876, 0.8211], ["P", "2a", 0.3104, 0.5066, 0.6991], ["Se", "2a", 0.0889, 0.6926, 0.2617], ["Se", "2a", 0.0969, 0.7151, 0.7275], ["Se", "2a", 0.1347, 0.4085, 0.0168], ["Se", "2a", 0.3487, 0.411, 0.5035], ["Se", "2a", 0.4242, 0.0887, 0.8231], ["Se", "2a", 0.4275, 0.0887, 0.1805]], "relaxed_in": "r²SCAN+rVV10", "starting_structure": "a calculated one from the Materials Project"}, "ground_state": {"method": "r²SCAN+rVV10", "program": "our DFT code", "energy_above_hull_meV_per_atom": 0, "magnetic_order_without_4f_moments": "none"}, "run_times": {"this_property": ["Our DFT code, r²SCAN+rVV10 single point with Bader charges (20 atoms, 72 k-points): 31 s on 16 vCPUs (AMD EPYC)."]}}